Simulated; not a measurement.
{"formula": "TlSnBrF2", "space_group": "P2_1/m", "property": "orbital make-up of the electronic states", "method": {"name": "r²SCAN+rVV10, with Löwdin's projections of the states", "program": "our DFT code", "known_error": "In our tests on 61 crystals, our DFT code and VASP agreed within 0.05 eV on a centre and 1 point on a share nine times in ten, but another choice of orbitals often changes a share by 10 to 60% of itself, and typically moves a centre by 0.1 eV, or by 0.3 for an early metal's d and 0.7 for a metal's p."}, "notes": ["Our DFT code projects the states on free atoms' orbitals, made orthogonal by Löwdin's method, and our own script averages over energy, so counts and shares are approximate.", "A shell's centre is the mean energy of the middle 80% of its filled states, over all its element's atoms, and its marks are the means around their 10% and 90% points. Its count includes its share of the bonds, so a formally empty shell has one too.", "What a shell has below the lowest energy that is counted, as in the 2s bands of N, O and F, is left out, so its count can be short.", "Energies are from the valence-band top, and states are counted down to −12 eV, or −17 for Tl 6s and Sn 5s. A shell may have gaps between its marks, so its centre is a mean and needn't be a level. Weight in a distant band can pull a mark far out, and the centre too.", "The shares of the highest filled and the lowest empty state are means over any states that are degenerate with them. Those within 0.3 eV can differ, since a flatter band nearby can outweigh that state.", "The rest of the states lies in shells that aren't named, such as most elements' outer s, or in no orbital, as between the atoms.", "These states are calculated without spin–orbit coupling, which would split Br 4p, Sn 5p and Tl 6p.", "The remaining notes are on the crystal's structure and ground state.", "Without spin–orbit coupling, the gap in r²SCAN+rVV10 of a halide of Tl or Pb is typically about 10% too narrow.", "With spin–orbit coupling a gap in r²SCAN+rVV10 is usually too narrow, so it needn't be nearer the real one than the gap without."], "caution": "The crystal's structure or ground state is in some doubt; see the notes after the results.", "values": {"filled_shells": {"Tl 6s": {"electrons_per_atom": 1.9, "centre_eV": -3.34, "lower_mark_eV": -5.5, "upper_mark_eV": -0.5}, "Tl 6p": {"electrons_per_atom": 0.6, "centre_eV": -2.94, "lower_mark_eV": -5.2, "upper_mark_eV": -0.9}, "Sn 5s": {"electrons_per_atom": 1.7, "centre_eV": -3.89, "lower_mark_eV": -7.8, "upper_mark_eV": -0.5}, "Sn 5p": {"electrons_per_atom": 1.0, "centre_eV": -3.48, "lower_mark_eV": -5.9, "upper_mark_eV": -0.8}, "Br 4p": {"electrons_per_atom": 5.4, "centre_eV": -1.59, "lower_mark_eV": -3.4, "upper_mark_eV": -0.4}, "F 2p": {"electrons_per_atom": 5.6, "centre_eV": -4.54, "lower_mark_eV": -6.7, "upper_mark_eV": -2.9}}, "shares_within_0.3_eV_of_the_valence_band_top_percent": {"Br 4p": 57, "Tl 6s": 15, "Sn 5s": 15, "F 2p": 7, "Sn 5p": 3, "Tl 6p": 2, "the rest": 1}, "shares_within_0.3_eV_of_the_conduction_band_bottom_percent": {"Tl 6p": 54, "Sn 5p": 25, "F 2p": 3, "Br 4p": 3, "Tl 6s": 2, "Sn 5s": 1, "the rest": 12}, "shares_of_the_highest_filled_state_percent": {"Br 4p": 60, "Tl 6s": 16, "Sn 5s": 13, "F 2p": 6, "Sn 5p": 3, "Tl 6p": 2, "the rest": 1}, "shares_of_the_lowest_empty_state_percent": {"Tl 6p": 57, "Sn 5p": 23, "F 2p": 4, "Br 4p": 2, "Tl 6s": 1, "Sn 5s": 1, "the rest": 13}}, "structure": {"cell": {"a": 6.233, "b": 4.334, "c": 9.058, "beta": 101.3}, "sites": [["Tl", "2e", 0.1816, 0.25, 0.4254], ["Sn", "2e", 0.2059, 0.25, 0.9248], ["Br", "2e", 0.6053, 0.25, 0.2996], ["F", "2e", 0.9386, 0.25, 0.0562], ["F", "2e", 0.9537, 0.25, 0.7447]], "relaxed_in": "r²SCAN+rVV10", "starting_structure": "a calculated one from the Alexandria database"}, "ground_state": {"method": "r²SCAN+rVV10", "program": "our DFT code", "energy_above_hull_meV_per_atom": 33, "magnetic_order": "none"}, "notes_on_the_results": {"notes": ["The remaining notes are on the crystal's structure and ground state.", "The crystal's relaxation moved far from the starting structure."]}, "run_times": {"this_property": ["Our DFT code, r²SCAN+rVV10 single point with density of states (10 atoms, 72 k-points, 819-point k-mesh for the density of states): 31 s on 16 vCPUs (Intel Xeon)."]}}